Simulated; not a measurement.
{"formula": "LaB2O4Cl", "space_group": "P-1", "property": "phonon spectrum", "method": {"name": "harmonic phonons by finite displacements in r²SCAN", "program": "The DFT code for the forces and phonopy 4.13 for the interpolation, with our own scripts for the force constants and sums", "known_error": "In our tests of r²SCAN on insulators without moments, the highest optical frequency at Γ, without any longitudinal shift, was typically 1.3% from the measured one (91 crystals) and the entropy at 298 K 1.2% (62), with nine in ten within about 6 and 4%, but one soft polar mode was 30% too low."}, "notes": ["The force constants are from frozen waves at 8 distinct wavevectors, on a superlattice that is at least 8 Å across.", "The LO–TO splitting is from Born charges and ε∞ found by perturbation theory with r²SCAN.", "The optical frequencies at Γ are without the shift of the longitudinal modes.", "On a superlattice under 10 Å across the displacements may be off by 5% or more, since it has few of the long waves on which they rest.", "The sums over the modes are given whether or not the crystal survives to each temperature, and leave out anharmonicity and thermal expansion.", "An instability between the calculated wavevectors could be missed, as could a weak one to a uniform strain.", "The Debye temperature is that of a Debye spectrum with the same mean frequency, and can lie far from the usual one, which rests on the sound waves.", "The dispersion's lines are in the reciprocal axes of the conventional cell, and run from Γ up to the wave that doubles the primitive cell. A point with * is interpolated, which is least sure for the lowest branches, and can make a real mode imaginary. At ζ = 0 the longitudinal modes have their shift for that direction. On a superlattice under 10 Å across, a low mode with * can be off by half or more, as one was in our test of HfVGe.", "Wavevectors q are in the reciprocal axes of the conventional cell.", "The remaining notes are on the crystal's structure and ground state.", "The gap in r²SCAN is typically 20 to 30% too narrow, by our tests."], "structure": {"cell": {"a": 4.238, "b": 6.629, "c": 8.203, "alpha": 82.04, "beta": 89.29, "gamma": 72.12}, "sites": [["La", "2i", 0.2137, 0.0321, 0.2219], ["B", "2i", 0.1662, 0.3502, 0.8539], ["B", "2i", 0.4368, 0.4378, 0.1919], ["O", "2i", 0.0992, 0.4649, 0.1756], ["O", "2i", 0.1617, 0.1547, 0.9201], ["O", "2i", 0.366, 0.7626, 0.7926], ["O", "2i", 0.4773, 0.3752, 0.8199], ["Cl", "2i", 0.1479, 0.2028, 0.543]], "relaxed_in": "r²SCAN", "starting_structure": "a measured one from the Crystallography Open Database"}, "values": {"has_imaginary_modes": false, "highest_frequency_cm-1": 1566, "optical_frequencies_at_gamma_cm-1": [68, 81, 88, 118, 127, 129, 132, 145, 154, 162, 171, 179, 189, 190, 202, 206, 213, 225, 227, 291, 331, 337, 351, 392, 396, 623, 632, 650, 658, 659, 696, 718, 721, 738, 750, 1091, 1091, 1195, 1196, 1218, 1223, 1381, 1387, 1452, 1462], "highest_longitudinal_frequency_at_gamma_cm-1": 1558, "frequencies_at_zone_boundary_cm-1": {"q = (0, 0, 1/2)": [32, 40, 50, 58, 84, 97, 110, 127, 137, 141, 144, 151, 169, 178, 182, 196, 197, 197, 206, 222, 236, 243, 295, 331, 349, 351, 392, 397, 626, 635, 650, 658, 691, 696, 722, 724, 745, 750, 1091, 1091, 1196, 1196, 1219, 1224, 1382, 1400, 1451, 1463], "q = (0, 1/2, 0)": [42, 67, 74, 95, 95, 117, 122, 129, 135, 144, 150, 153, 164, 166, 189, 198, 199, 202, 214, 226, 226, 237, 277, 312, 339, 348, 385, 400, 625, 635, 651, 656, 659, 696, 718, 722, 734, 749, 1092, 1094, 1196, 1197, 1221, 1228, 1391, 1427, 1466, 1566], "q = (0, 1/2, 1/2)": [61, 80, 84, 86, 95, 113, 126, 131, 141, 153, 154, 158, 170, 172, 178, 187, 190, 209, 212, 226, 228, 248, 274, 310, 339, 350, 385, 400, 630, 634, 651, 657, 671, 691, 720, 720, 734, 750, 1092, 1094, 1196, 1197, 1220, 1230, 1399, 1429, 1473, 1507], "q = (1/2, 0, 0)": [73, 85, 101, 108, 109, 109, 130, 131, 142, 145, 153, 163, 172, 180, 185, 199, 204, 204, 230, 242, 255, 256, 301, 307, 450, 456, 483, 490, 537, 537, 556, 560, 637, 655, 669, 699, 907, 909, 922, 927, 1270, 1283, 1316, 1321, 1396, 1406, 1445, 1459], "q = (1/2, 0, 1/2)": [81, 86, 95, 100, 108, 109, 131, 134, 144, 150, 154, 160, 174, 178, 190, 194, 204, 211, 232, 242, 255, 258, 301, 304, 450, 456, 482, 490, 537, 537, 556, 559, 644, 658, 665, 697, 906, 911, 922, 927, 1271, 1282, 1313, 1321, 1396, 1406, 1445, 1458], "q = (1/2, 1/2, 1/2)": [83, 89, 94, 100, 106, 113, 125, 133, 144, 147, 150, 157, 183, 189, 189, 200, 201, 209, 209, 254, 258, 267, 291, 325, 447, 451, 481, 488, 535, 537, 553, 556, 644, 658, 666, 697, 907, 909, 924, 931, 1275, 1286, 1310, 1315, 1401, 1406, 1442, 1453], "q = (1/2, 1/2, 0)": [85, 88, 94, 107, 108, 112, 126, 128, 132, 144, 155, 169, 176, 182, 190, 197, 201, 210, 213, 251, 257, 269, 290, 327, 447, 451, 483, 487, 535, 538, 553, 557, 638, 655, 670, 699, 905, 910, 924, 931, 1272, 1287, 1312, 1315, 1402, 1406, 1444, 1452]}, "dispersion_cm-1": {"(ζ, 0, 0)": {"ζ = 0": [0, 0, 0, 68, 81, 94, 118, 127, 130, 132, 154, 162, 171, 178, 188, 189, 195, 203, 213, 222, 225, 235, 291, 335, 344, 351, 392, 403, 623, 633, 658, 659, 667, 695, 720, 721, 745, 750, 1091, 1093, 1196, 1218, 1223, 1284, 1381, 1399, 1462, 1480], "ζ = 1/4*": [40, 68, 84, 96, 109, 118, 122, 133, 136, 139, 156, 164, 172, 181, 191, 199, 200, 206, 211, 232, 247, 264, 294, 317, 370, 377, 423, 425, 578, 594, 624, 635, 656, 661, 680, 718, 818, 820, 1013, 1021, 1232, 1266, 1289, 1301, 1384, 1398, 1455, 1470], "ζ = 1/2": [73, 85, 101, 108, 109, 109, 130, 131, 142, 145, 153, 163, 172, 180, 185, 199, 204, 204, 230, 242, 255, 256, 301, 307, 450, 456, 483, 490, 537, 537, 556, 560, 637, 655, 669, 699, 907, 909, 922, 927, 1270, 1283, 1316, 1321, 1396, 1406, 1445, 1459]}, "(0, ζ, 0)": {"ζ = 0": [0, 0, 0, 68, 81, 88, 118, 127, 131, 133, 145, 154, 162, 171, 180, 189, 190, 203, 213, 224, 225, 277, 291, 333, 338, 351, 392, 396, 623, 635, 650, 658, 659, 695, 719, 721, 738, 750, 1091, 1092, 1196, 1196, 1219, 1223, 1381, 1428, 1462, 1563], "ζ = 1/4*": [27, 45, 73, 81, 94, 106, 110, 124, 135, 140, 148, 154, 159, 167, 182, 186, 197, 206, 210, 224, 226, 265, 286, 320, 336, 353, 388, 399, 624, 635, 650, 658, 659, 696, 719, 721, 736, 749, 1091, 1093, 1196, 1197, 1220, 1226, 1387, 1427, 1464, 1564], "ζ = 1/2": [42, 67, 74, 95, 95, 117, 122, 129, 135, 144, 150, 153, 164, 166, 189, 198, 199, 202, 214, 226, 226, 237, 277, 312, 339, 348, 385, 400, 625, 635, 651, 656, 659, 696, 718, 722, 734, 749, 1092, 1094, 1196, 1197, 1221, 1228, 1391, 1427, 1466, 1566]}, "(0, 0, ζ)": {"ζ = 0": [0, 0, 0, 68, 81, 89, 118, 127, 131, 145, 154, 155, 162, 171, 180, 189, 203, 203, 213, 225, 227, 252, 291, 331, 350, 351, 392, 396, 623, 638, 650, 658, 691, 695, 721, 725, 746, 750, 1091, 1092, 1196, 1196, 1220, 1223, 1381, 1401, 1452, 1462], "ζ = 1/4*": [20, 23, 49, 62, 72, 94, 117, 127, 135, 144, 147, 153, 165, 176, 180, 192, 197, 204, 209, 223, 231, 248, 293, 331, 350, 351, 392, 397, 625, 637, 650, 658, 691, 696, 721, 725, 745, 750, 1091, 1092, 1196, 1196, 1219, 1224, 1382, 1401, 1451, 1463], "ζ = 1/2": [32, 40, 50, 58, 84, 97, 110, 127, 137, 141, 144, 151, 169, 178, 182, 196, 197, 197, 206, 222, 236, 243, 295, 331, 349, 351, 392, 397, 626, 635, 650, 658, 691, 696, 722, 724, 745, 750, 1091, 1091, 1196, 1196, 1219, 1224, 1382, 1400, 1451, 1463]}}, "density_of_states": {"bin_width_cm-1": 100, "percent_of_modes": [8, 26, 13, 6, 5, 4, 11, 4, 2, 2, 2, 1, 6, 4, 6, 0]}, "mean_frequency_cm-1": 527, "mean_frequency_by_element_cm-1": {"La": 124, "B": 907, "O": 531, "Cl": 154}, "debye_temperature_of_the_mean_frequency_K": 1011, "widest_gap_cm-1": 101, "branch_groups": [{"branches": 28, "range_cm-1": [0, 492], "kinetic_energy_percent": {"O": 49, "Cl": 21, "La": 21}}, {"branches": 10, "range_cm-1": [530, 911], "kinetic_energy_percent": {"O": 59, "B": 41}}, {"branches": 2, "range_cm-1": [922, 1094], "kinetic_energy_percent": {"O": 84, "B": 16}}, {"branches": 4, "range_cm-1": [1195, 1324], "kinetic_energy_percent": {"B": 62, "O": 38}}, {"branches": 4, "range_cm-1": [1378, 1566], "kinetic_energy_percent": {"B": 73, "O": 27}}], "zero_point_energy_meV_per_atom": 98.0, "vibrational_free_energy_meV_per_atom": {"50 K": 98, "100 K": 96, "200 K": 87, "298 K": 71, "600 K": -9, "1000 K": -164}, "vibrational_entropy_J_per_K_mol_atoms": {"50 K": 1.5, "100 K": 5.3, "200 K": 12.6, "298 K": 18.4, "600 K": 31.4, "1000 K": 42.7}, "isochoric_heat_capacity_J_per_K_mol_atoms": {"50 K": 3.3, "100 K": 8.0, "200 K": 13.0, "298 K": 16.0, "600 K": 20.9, "1000 K": 23.2}, "isochoric_specific_heat_at_298_K_J_per_g_K": 0.492, "mean_on_site_force_constant_N_per_m": {"La": 159, "B": 649, "O": 404, "Cl": 56}, "rms_displacement_along_one_axis_at_298_K_Å": {"La": 0.078, "B": 0.083, "O": 0.097, "Cl": 0.119}, "rms_displacement_along_one_axis_at_0_K_Å": {"La": 0.034, "B": 0.054, "O": 0.059, "Cl": 0.06}, "rms_displacement_by_axis_at_298_K_Å": {"La": {"a": 0.074, "b": 0.075, "c": 0.087}, "B": {"a": 0.07, "b": 0.072, "c": 0.104}, "O": {"a": 0.078, "b": 0.077, "c": 0.128}, "Cl": {"a": 0.141, "b": 0.109, "c": 0.099}}}, "ground_state": {"method": "r²SCAN", "program": "dft", "energy_above_hull_meV_per_atom": 0, "magnetic_order": "none"}, "notes_on_the_results": {"notes": ["The zone's boundary is listed only where a wave doubles the cell. The softest mode there has 62% of its kinetic energy on La and 28% on O."]}, "run_times": {"this_property": ["r²SCAN single point, 49 runs (16 atoms, 48 k-points): 11 to 15 s each on 4 vCPUs (AMD EPYC), summing to 11 min.", "r²SCAN single point, 168 runs (32 atoms, 24 k-points): 8 to 16 s each on 16 vCPUs (AMD EPYC), summing to 33 min.", "r²SCAN DFPT permittivity and Born charges with their ground state (16 atoms, 48 k-points, further k-points of its own for the field's response): 9 s on 16 vCPUs (AMD EPYC).", "phonopy, phonon spectrum and thermal properties from given force constants (16 atoms): 21 s on 4 vCPUs (Intel Xeon).", "phonopy, phonon density of states from given force constants (16 atoms): 8 s on 4 vCPUs (Intel Xeon).", "phonopy, phonon dispersion from given force constants (16 atoms): 1 s on 4 vCPUs (Intel Xeon).", "Together these used 9.5 vCPU-hours."]}}